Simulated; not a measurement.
{"formula": "Ti3NiIr2GaAl2", "space_group": "Amm2", "property": "surface energy and work function", "of": {"face": "(0 1 0)", "terminations": ["Al, with Ir at 0.46 Å beneath it as cut", "TiNiGa, with Al at 1.61 Å beneath it as cut"]}, "method": {"name": "r²SCAN on a slab", "program": "dft", "known_error": "In our r²SCAN tests, work functions were 0.2 eV too low on average and up to 0.7 (37 faces of 16 crystals), and five elements' mean surface energies within 21% of measurement; compounds' are untested."}, "notes": ["The slab has no spin, so any moment that Ni would take up at the face is left out.", "The surface stress is rough: in our test on one face of a metal, it went from 0.8 to 1.9 N/m with the mesh and the thickness.", "The cut breaks 9.3 Ni–Al (2.41 Å), 9.3 Ti–Al (2.88 Å), 9.3 Ti–Ga (2.85 Å), 9.3 Ti–Ir (2.67 Å), 4.7 Ir–Ga (2.66 Å) and 4.7 Ti–Ni (2.73 Å) bonds per nm², for the two new faces together.", "The slab's two sides differ, so its energy and stress are their means, and any pair of numbers is in the order of the terminations.", "The slab is bare and stoichiometric. A learned potential (PET-OMat) chose its cut and starting positions, from which r²SCAN relaxed it, with its middle held. A reconstruction may have been missed, and no other thickness was tried.", "The values leave out spin–orbit coupling."], "values": {"mean_surface_energy_J_per_m2": 2.36, "work_function_eV": [4.59, 4.42], "mean_tensile_surface_stress_averaged_over_directions_N_per_m": 2.3, "outer_atoms_move_out_from_slab_middle_A": [{"Al": 0.04}, {"Ni": -0.16, "Ga": 0.22, "Ti": -0.15}]}, "structure": {"cell": {"a": 3.013, "b": 12.26, "c": 7.134}, "sites": [["Ti", "2a", 0, 0, 0], ["Ti", "4d", 0, 0.1929, 0.4121], ["Ni", "2a", 0, 0, 0.6044], ["Ir", "4e", 0.5, 0.1691, 0.1038], ["Ga", "2b", 0.5, 0, 0.3383], ["Al", "4e", 0.5, 0.1313, 0.7408]], "relaxed_in": "r²SCAN", "starting_structure": "a calculated one from the Open Quantum Materials Database", "slab": {"atoms": 27, "thickness_A": 18.4, "surface_cell": {"a": 3.01, "b": 7.13, "gamma": 90.0}}}, "ground_state": {"method": "r²SCAN", "program": "dft", "energy_above_hull_meV_per_atom": 12, "magnetic_order": "none"}, "notes_on_the_results": {"notes": ["Another cut of this face gives 2.38 J/m², as the mean of its two sides."]}, "run_times": {"this_property": ["The learned potential PET-OMat, first guess at the structure, which DFT may not use (9 atoms): 8 s on 4 vCPUs (AMD EPYC).", "The learned potential PET-OMat, screening and relaxations of candidate slabs, 3 runs (at most 112 atoms): from 67 s (1 face) to 4.1 min (12 faces) on 16 vCPUs, summing to 6.6 min.", "r²SCAN relaxation in a fixed cell, 5 runs (cell with vacuum): from 41 s (27 atoms, 72 k-points, 5 steps) to 95 s (54 atoms, 36 k-points, 5 steps) on 16 vCPUs, summing to 6.0 min.", "r²SCAN single point, 10 runs: from 17 s (9 atoms, 1,584 k-points) to 2.6 min (54 atoms, 72 k-points, cell with vacuum) on 16 vCPUs, summing to 11 min.", "Together these used 6.4 vCPU-hours.", "These runs were for 5 cuts of its faces together."]}}